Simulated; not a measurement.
{"material": "Si₀.₃₁₂₅Ge₀.₆₈₇₅/Si on Si₀.₅Ge₀.₅(001)", "family": "junctions of silicon, germanium and tin", "design": {"substrate": "Si0.5Ge0.5", "face": "001", "first": "Si0.3125Ge0.6875", "second": "Si"}, "junction": "Si₀.₃₁₂₅Ge₀.₆₈₇₅/Si on Si₀.₅Ge₀.₅(001)", "substrate": "Si0.5Ge0.5", "face": "001", "method": "VASP. Each layer is strained to the substrate's lattice and relaxed in r²SCAN+rVV10. Its band edges are HSE06's, plus the shift that spin–orbit coupling gives the valence edge in r²SCAN. A superlattice of the two, relaxed in r²SCAN, lines them up. An alloy's conduction edge is the centre of its lowest unfolded valley. Its valence edge comes from the centre of its cell's three top levels, split again by the standard three-band formula, with its parents' calculated splitting under this strain and the cell's own strength of spin–orbit coupling.", "check_against_measurements": {"summary": "Against 19 measured junctions on (001), the barrier for holes missed by 0.10 eV on average, which passed narrowly. Most were measured by only one laboratory each, 17 have pure silicon as one side, and only three differ in tin, by up to 10%. The four barriers for electrons all join silicon to alloys with at most 35% germanium, so those in germanium-rich or tin alloys are unchecked, as are junctions of germanium with its tin alloys, the (110) face and the gaps.", "properties": {"barrier for holes": {"bar": "met", "least_change_taken_as_resolved": "0.2 eV"}, "barrier for electrons": {"bar": "missed, with only four measured junctions against the six needed, though those were 0.05 eV off on average", "least_change_taken_as_resolved": "0.2 eV"}}}, "limits": "The atoms are at rest and the interfaces abrupt. Each layer is taken as coherent and uniform, whether or not it could be grown so. This method's gaps are mostly too small, by up to about 0.3 eV in cubic III–V compounds, 0.5 in cubic II–VI ones and 0.9 in ZnO, so it can close a narrow gap that is really open. Against the centre of the top levels in cells of 256 atoms, in r²SCAN without spin–orbit coupling, an alloy's valence edge was mostly within 0.04 eV, but up to 0.12 too low in alloys of very unlike anions, whose highest, partly localised level lay up to 0.18 above it. The small cell also mixes the valleys, so the conduction edge can lie 0.3 eV above the cell's lowest level, and is then uncertain by about 0.1.", "definition": "A barrier is the step in energy that a carrier meets in passing from the first layer into the second, as the mean of the superlattice's two interfaces. For electrons it is the second layer's conduction edge less the first's, and for holes the first layer's valence edge less the second's.", "barriers_eV": {"HSE06": {"electrons": -0.557, "holes": 0.386}, "HSE06 with spin–orbit coupling": {"electrons": -0.557, "holes": 0.458}}, "alignment_as_calculated": "of type II, with electrons in the second layer and holes in the first, whose edges lie 0.34 eV apart", "first_layer": {"material": "Si0.3125Ge0.6875", "cell": "one special quasirandom structure of 32 atoms", "unstrained_a_by_Vegards_law_A": 5.582, "mean_strain_in_plane_percent": -0.73, "strain_along_growth_axis_percent": 0.33, "mean_tensile_stress_in_plane_GPa": -1.0, "mean_bond_lengths_A": {"Ge–Ge": 2.433, "Si–Ge": 2.393, "Si–Si": 2.356}, "band_gap_eV": {"HSE06": 0.965, "HSE06 with spin–orbit coupling": 0.892}, "HSE06_valleys_above_conduction_edge_eV": {"Δ": [0.0, 0.0, 0.07], "X": [0.1, 0.11, 0.15], "L": [0.24, 0.24, 0.25, 0.24], "Γ": [1.0]}, "splitting_of_top_two_valence_bands_from_its_parents_under_this_strain_eV": 0.06, "small_cells_own_highest_level_above_the_valence_edge_eV": -0.001, "structure_before_relaxing": {"cell_A": [[7.836, 0.0, 0.0], [0.0, 7.836, 0.0], [0.0, 0.0, 11.242]], "symbols": ["Si", "Si", "Ge", "Ge", "Si", "Ge", "Si", "Si", "Si", "Ge", "Ge", "Ge", "Ge", "Ge", "Si", "Ge", "Ge", "Ge", "Ge", "Si", "Ge", "Ge", "Ge", "Ge", "Ge", "Ge", "Ge", "Ge", "Ge", "Ge", "Si", "Si"], "positions_A": [[0.0, 0.0, 0.703], [1.959, 0.0, 2.108], [1.959, 1.959, 3.513], [0.0, 1.959, 4.918], [0.0, 0.0, 6.323], [1.959, 0.0, 7.729], [1.959, 1.959, 9.134], [0.0, 1.959, 10.539], [0.0, 3.918, 0.703], [1.959, 3.918, 2.108], [1.959, 5.877, 3.513], [0.0, 5.877, 4.918], [0.0, 3.918, 6.323], [1.959, 3.918, 7.729], [1.959, 5.877, 9.134], [0.0, 5.877, 10.539], [3.918, 0.0, 0.703], [5.877, 0.0, 2.108], [5.877, 1.959, 3.513], [3.918, 1.959, 4.918], [3.918, 0.0, 6.323], [5.877, 0.0, 7.729], [5.877, 1.959, 9.134], [3.918, 1.959, 10.539], [3.918, 3.918, 0.703], [5.877, 3.918, 2.108], [5.877, 5.877, 3.513], [3.918, 5.877, 4.918], [3.918, 3.918, 6.323], [5.877, 3.918, 7.729], [5.877, 5.877, 9.134], [3.918, 5.877, 10.539]]}, "structure_after_relaxing": {"cell_A": [[7.836, 0.0, 0.0], [0.0, 7.836, 0.0], [0.0, 0.0, 11.2]], "symbols": ["Si", "Si", "Ge", "Ge", "Si", "Ge", "Si", "Si", "Si", "Ge", "Ge", "Ge", "Ge", "Ge", "Si", "Ge", "Ge", "Ge", "Ge", "Si", "Ge", "Ge", "Ge", "Ge", "Ge", "Ge", "Ge", "Ge", "Ge", "Ge", "Si", "Si"], "positions_A": [[0.029, 0.024, 0.688], [1.937, 0.002, 2.067], [1.977, 1.929, 3.488], [0.003, 1.93, 4.929], [0.004, -0.006, 6.326], [1.932, 0.003, 7.735], [1.924, 1.954, 9.127], [0.03, 1.955, 10.527], [0.006, 3.893, 0.667], [1.932, 3.917, 2.071], [1.943, 5.907, 3.463], [0.01, 5.909, 4.923], [0.008, 3.927, 6.321], [1.959, 3.915, 7.759], [1.976, 5.882, 9.121], [0.005, 5.88, 10.506], [3.888, -0.03, 0.683], [5.901, 0.005, 2.061], [5.857, 1.955, 3.511], [3.912, 1.954, 4.894], [3.913, 0.026, 6.302], [5.902, -0.024, 7.711], [5.915, 1.95, 9.133], [3.889, 1.95, 10.478], [3.915, 3.948, 0.659], [5.906, 3.912, 2.065], [5.894, 5.881, 3.487], [3.909, 5.881, 4.887], [3.908, 3.891, 6.296], [5.875, 3.942, 7.735], [5.86, 5.886, 9.127], [3.914, 5.887, 10.457]]}}, "second_layer": {"material": "Si", "cell": "four atoms", "unstrained_a_by_Vegards_law_A": 5.432, "mean_strain_in_plane_percent": 2.01, "strain_along_growth_axis_percent": -1.54, "mean_tensile_stress_in_plane_GPa": 3.5, "mean_bond_lengths_A": {"Si–Si": 2.372}, "band_gap_eV": {"HSE06": 0.794, "HSE06 with spin–orbit coupling": 0.793}, "HSE06_valleys_above_conduction_edge_eV": {"Δ": [0.33, 0.33, -0.0], "X": [0.47, 0.47, 0.18], "L": [1.13, 1.13, 1.13, 1.13], "Γ": [2.26]}, "r2SCAN_splitting_of_top_two_valence_bands_eV": 0.239, "structure_before_relaxing": {"cell_A": [[3.918, 0.0, 0.0], [0.0, 3.918, 0.0], [0.0, 0.0, 5.332]], "symbols": ["Si", "Si", "Si", "Si"], "positions_A": [[0.0, 0.0, 0.666], [1.959, 0.0, 1.999], [1.959, 1.959, 3.332], [0.0, 1.959, 4.665]]}, "structure_after_relaxing": {"cell_A": [[3.918, 0.0, 0.0], [0.0, 3.918, 0.0], [0.0, 0.0, 5.348]], "symbols": ["Si", "Si", "Si", "Si"], "positions_A": [[-0.0, 0.0, 0.669], [1.959, -0.0, 2.006], [1.959, 1.959, 3.343], [0.0, 1.959, 4.68]]}}, "superlattice_before_relaxing": {"cell_A": [[7.836, 0.0, 0.0], [0.0, 7.836, 0.0], [0.0, 0.0, 32.846]], "symbols": ["Si", "Si", "Ge", "Ge", "Si", "Ge", "Si", "Si", "Si", "Ge", "Ge", "Ge", "Ge", "Ge", "Si", "Ge", "Ge", "Ge", "Ge", "Si", "Ge", "Ge", "Ge", "Ge", "Ge", "Ge", "Ge", "Ge", "Ge", "Ge", "Si", "Si", "Si", "Si", "Ge", "Ge", "Si", "Ge", "Ge", "Ge", "Ge", "Ge", "Ge", "Si", "Ge", "Ge", "Ge", "Ge", "Si", "Si", "Si", "Si", "Si", "Si", "Si", "Si", "Si", "Si", "Si", "Si", "Si", "Si", "Si", "Si", "Si", "Si", "Si", "Si", "Si", "Si", "Si", "Si", "Si", "Si", "Si", "Si", "Si", "Si", "Si", "Si", "Si", "Si", "Si", "Si", "Si", "Si", "Si", "Si", "Si", "Si", "Si", "Si", "Si", "Si", "Si", "Si"], "positions_A": [[0.029, 0.024, 0.688], [1.937, 0.002, 2.067], [1.977, 1.929, 3.488], [0.003, 1.93, 4.929], [0.004, 7.83, 6.326], [1.932, 0.003, 7.735], [1.924, 1.954, 9.127], [0.03, 1.955, 10.527], [0.006, 3.893, 0.667], [1.932, 3.917, 2.071], [1.943, 5.907, 3.463], [0.01, 5.909, 4.923], [0.008, 3.927, 6.321], [1.959, 3.915, 7.759], [1.976, 5.882, 9.121], [0.005, 5.88, 10.506], [3.888, 7.806, 0.683], [5.901, 0.005, 2.061], [5.857, 1.955, 3.511], [3.912, 1.954, 4.894], [3.913, 0.026, 6.302], [5.902, 7.813, 7.711], [5.915, 1.95, 9.133], [3.889, 1.95, 10.478], [3.915, 3.948, 0.659], [5.906, 3.912, 2.065], [5.894, 5.881, 3.487], [3.909, 5.881, 4.887], [3.908, 3.891, 6.296], [5.875, 3.942, 7.735], [5.86, 5.886, 9.127], [3.914, 5.887, 10.457], [0.029, 0.024, 11.889], [1.937, 0.002, 13.267], [1.977, 1.929, 14.689], [0.003, 1.93, 16.13], [0.006, 3.893, 11.867], [1.932, 3.917, 13.272], [1.943, 5.907, 14.664], [0.01, 5.909, 16.124], [3.888, 7.806, 11.884], [5.901, 0.005, 13.261], [5.857, 1.955, 14.712], [3.912, 1.954, 16.095], [3.915, 3.948, 11.86], [5.906, 3.912, 13.266], [5.894, 5.881, 14.688], [3.909, 5.881, 16.088], [0.0, 0.0, 17.469], [1.959, 0.0, 18.806], [1.959, 1.959, 20.143], [0.0, 1.959, 21.481], [0.0, 0.0, 22.818], [1.959, 0.0, 24.155], [1.959, 1.959, 25.492], [0.0, 1.959, 26.829], [0.0, 0.0, 28.166], [1.959, 0.0, 29.503], [1.959, 1.959, 30.84], [0.0, 1.959, 32.177], [0.0, 3.918, 17.469], [1.959, 3.918, 18.806], [1.959, 5.877, 20.143], [0.0, 5.877, 21.481], [0.0, 3.918, 22.818], [1.959, 3.918, 24.155], [1.959, 5.877, 25.492], [0.0, 5.877, 26.829], [0.0, 3.918, 28.166], [1.959, 3.918, 29.503], [1.959, 5.877, 30.84], [0.0, 5.877, 32.177], [3.918, 0.0, 17.469], [5.877, 0.0, 18.806], [5.877, 1.959, 20.143], [3.918, 1.959, 21.481], [3.918, 0.0, 22.818], [5.877, 0.0, 24.155], [5.877, 1.959, 25.492], [3.918, 1.959, 26.829], [3.918, 0.0, 28.166], [5.877, 0.0, 29.503], [5.877, 1.959, 30.84], [3.918, 1.959, 32.177], [3.918, 3.918, 17.469], [5.877, 3.918, 18.806], [5.877, 5.877, 20.143], [3.918, 5.877, 21.481], [3.918, 3.918, 22.818], [5.877, 3.918, 24.155], [5.877, 5.877, 25.492], [3.918, 5.877, 26.829], [3.918, 3.918, 28.166], [5.877, 3.918, 29.503], [5.877, 5.877, 30.84], [3.918, 5.877, 32.177]]}, "superlattice_after_relaxing": {"cell_A": [[7.836, 0.0, 0.0], [0.0, 7.836, 0.0], [0.0, 0.0, 32.846]], "symbols": ["Si", "Si", "Ge", "Ge", "Si", "Ge", "Si", "Si", "Si", "Ge", "Ge", "Ge", "Ge", "Ge", "Si", "Ge", "Ge", "Ge", "Ge", "Si", "Ge", "Ge", "Ge", "Ge", "Ge", "Ge", "Ge", "Ge", "Ge", "Ge", "Si", "Si", "Si", "Si", "Ge", "Ge", "Si", "Ge", "Ge", "Ge", "Ge", "Ge", "Ge", "Si", "Ge", "Ge", "Ge", "Ge", "Si", "Si", "Si", "Si", "Si", "Si", "Si", "Si", "Si", "Si", "Si", "Si", "Si", "Si", "Si", "Si", "Si", "Si", "Si", "Si", "Si", "Si", "Si", "Si", "Si", "Si", "Si", "Si", "Si", "Si", "Si", "Si", "Si", "Si", "Si", "Si", "Si", "Si", "Si", "Si", "Si", "Si", "Si", "Si", "Si", "Si", "Si", "Si"], "positions_A": [[0.025, 0.01, 0.684], [1.937, 0.009, 2.061], [1.974, 1.927, 3.493], [0.004, 1.928, 4.935], [0.005, 7.828, 6.328], [1.932, 0.002, 7.738], [1.923, 1.954, 9.13], [0.032, 1.954, 10.532], [0.001, 3.909, 0.663], [1.93, 3.91, 2.071], [1.945, 5.909, 3.456], [0.011, 5.91, 4.922], [0.01, 3.928, 6.322], [1.959, 3.915, 7.762], [1.976, 5.882, 9.124], [0.005, 5.881, 10.509], [3.892, 7.836, 0.675], [5.901, 0.007, 2.065], [5.86, 1.954, 3.517], [3.912, 1.954, 4.896], [3.912, 0.027, 6.304], [5.903, 7.812, 7.713], [5.916, 1.95, 9.136], [3.888, 1.948, 10.48], [3.918, 3.919, 0.662], [5.908, 3.911, 2.074], [5.891, 5.882, 3.491], [3.907, 5.881, 4.888], [3.907, 3.89, 6.298], [5.876, 3.942, 7.736], [5.861, 5.886, 9.129], [3.914, 5.888, 10.457], [0.03, 0.024, 11.894], [1.937, -0.001, 13.275], [1.983, 1.932, 14.688], [0.004, 1.954, 16.119], [0.006, 3.894, 11.87], [1.935, 3.918, 13.272], [1.944, 5.903, 14.674], [0.003, 5.883, 16.134], [3.887, 7.804, 11.888], [5.901, 0.005, 13.265], [5.85, 1.959, 14.711], [3.912, 1.955, 16.108], [3.914, 3.95, 11.856], [5.902, 3.912, 13.263], [5.891, 5.877, 14.687], [3.914, 5.881, 16.103], [-0.0, 0.004, 17.507], [1.968, 0.004, 18.819], [1.962, 1.96, 20.155], [-0.001, 1.96, 21.484], [-0.001, -0.001, 22.817], [1.959, -0.0, 24.154], [1.96, 1.959, 25.489], [-0.001, 1.96, 26.822], [0.0, -0.001, 28.153], [1.955, -0.001, 29.49], [1.952, 1.96, 30.82], [0.005, 1.955, 32.176], [0.005, 3.914, 17.497], [1.966, 3.914, 18.815], [1.964, 5.876, 20.147], [-0.001, 5.876, 21.477], [-0.0, 3.92, 22.818], [1.959, 3.918, 24.154], [1.96, 5.877, 25.49], [-0.001, 5.877, 26.821], [-0.002, 3.919, 28.156], [1.955, 3.919, 29.49], [1.947, 5.877, 30.824], [0.005, 5.881, 32.189], [3.918, 0.023, 17.469], [5.867, 0.004, 18.818], [5.874, 1.962, 20.151], [3.919, 1.959, 21.489], [3.919, -0.001, 22.821], [5.878, -0.0, 24.154], [5.877, 1.959, 25.488], [3.919, 1.96, 26.826], [3.919, -0.0, 28.161], [5.882, -0.001, 29.492], [5.885, 1.954, 30.83], [3.914, 1.957, 32.136], [3.912, 3.895, 17.461], [5.869, 3.914, 18.805], [5.872, 5.874, 20.144], [3.918, 5.877, 21.486], [3.918, 3.919, 22.821], [5.878, 3.918, 24.154], [5.876, 5.877, 25.488], [3.919, 5.877, 26.826], [3.92, 3.918, 28.164], [5.882, 3.919, 29.501], [5.89, 5.882, 30.834], [3.914, 5.881, 32.137]]}, "run_times": ["r²SCAN+rVV10 relaxation of a strained layer in VASP, 2 runs (4 to 32 atoms): 91 to 1,925 s each on 16 vCPUs (AMD EPYC, Intel Xeon).", "r²SCAN and HSE06 levels of a strained layer in VASP, 2 runs (4 to 32 atoms): 33 to 2,504 s each on 16 vCPUs (AMD EPYC).", "r²SCAN levels of a strained layer, without and with spin–orbit coupling, in VASP, 2 runs (4 to 32 atoms): 32 to 665 s each on 16 vCPUs (AMD EPYC, Intel Xeon).", "r²SCAN relaxation of the superlattice in VASP (96 atoms): 402 s on 60 vCPUs (Intel Xeon)."]}